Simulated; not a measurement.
{"material": "ZrO2 with Ga on 3.12% of the cation sites, Sc on 3.12% of the cation sites and compensating vacancies on 1.56% of the O sites, stress-free", "series": ["ZrO2 with 1 X on cation sites, 1 Sc on cation sites and 1 anion vacancy, in a cell of 32 formula units, stress-free: the element X changes", "Fluorite oxides with 1 Ga on cation sites, 1 Sc on cation sites and 1 anion vacancy, in a cell of 32 formula units, stress-free: the host changes", "ZrO2 with n Ga on cation sites, n Sc on cation sites and n anion vacancies, in a cell of 32 formula units, stress-free: the number n changes"], "method": "Plane-wave PAW DFT in our DFT code, with static nuclei, in a neutral periodic cell of 32 formula units, Zr30GaScO63. Structures were searched with the learned potential PET-MAD, which also proposed the steps, and relaxed on r²SCAN+rVV10's forces at the k-point (¼, ¼, ¼). Values in r²SCAN, PBEsol and LDA are each relaxed again in that functional, on its own lattice, and HSE06's are single points on the r²SCAN+rVV10 structures. Energies, gaps and charges are taken on four k-points that include Γ, after a search for lower electronic states, which also tries spin in the main method, and in the others if the gap is narrow. A gap is between the last filled and the first empty level there, a defect's included. The smooth cutoff is centred at 570 eV, or 510 eV in HSE06. The cell's edges are free and its angles held. The polar phase's long axis is a, its polar and spacer layers alternate along b, and its polar axis is c. Space groups are those of the pure oxides. The starting state was tested for a plateau by relaxing its atoms further, towards 0.001 eV/Å, and then its cell if they moved, and any fall of over 0.5 meV per formula unit was kept. The reversed states and any minimum on a route weren't tested so. The cations are in one fixed quasi-random arrangement. Coordinations are Hoppe's effective ones, with their weighted bond lengths. The dopants' and vacancies' sites aren't searched again in the reversed state, so it can differ in energy. Uniform reversal is a climbing elastic band on which the rows of anions along c are held in step, as is the ions' net shift along a and b. The atoms are otherwise free. A barrier is its top over the starting state. That top wasn't tested for a second unstable direction, so a lower way may lie beside it. The polarisation is half the charge that a reversal moves along c, by Berry phases. Those phases, and the images' and the reversed state's energies, are at (¼, ¼, ¼). The steepest slope is the field along c at which the band's own path would run downhill throughout. Nothing is relaxed in a field, so it only estimates the intrinsic coercive field. Real films switch by nuclei and moving walls, at lower fields. The free path holds no atoms, and its barrier depends on the cell's size. It was searched with PET-MAD, on which its way between the saddles rests. The other methods have only the saddle that is highest in the main one.", "known_errors": ["The checks against measurements give mean differences, for r²SCAN+rVV10 unless another method is named. Our marks were set beforehand. A value's is in brackets, and changes between compositions or stresses have to be within 50% of their size, with 80% going the right way.", "The polarisation by the tetragonal route, against spontaneous ones inferred from Y-doped HfO2 films: 12% off on 3 values (mark 20%). This met our marks.", "That polarisation, against √3 times the remanent one of (111) HfO2 films with Ce, Y or Zr: 2.1 times as large on 5 values (mark 20%); the changes are 46% off; 2 of 2 go the right way. This missed our marks. A remanent value counts only the part of a film that is polar and switches.", "The steepest slope of a uniform reversal's energy against its polarisation, on the route where it's least, against the coercive fields along c of (111) HfO2 films with Ce, Y or Zr: 7.7 times as large on 5 values (mark 50%). This missed our marks. Films switch by nuclei and moving walls.", "Barriers have no measured values. Other dopants weren't checked, nor the effects of vacancies or strain.", "VASP's r²SCAN+rVV10 differs by 4% on 22 barriers (of 74 meV per formula unit on average).", "In undoped crystals, on 24 barriers (of 106 meV per formula unit on average), the differences from the RPA are 5% for r²SCAN+rVV10, 7% for r²SCAN, 5% for PBEsol, 9% for LDA and 12% for HSE06.", "The free path is searched twice, the second time harder, and the lower sound one is kept. ", "Our DFT code warns that the Berry phases' mesh is coarse, but 2×2×4 k-points changed 15 polarisations by 0.3% at most.", "Another quasi-random arrangement of the dopants changed 48 uniform barriers by 11% on average, and 37 meV per formula unit at most."], "starting_state": {"r²SCAN+rVV10": {"a_b_c_A": [5.257, 5.055, 5.084], "volume_per_cation_site_A3": 33.78, "by_element": {"Ga": {"coordination": 4.3, "bond_A": 1.93, "bader_charge_e": 1.99}, "Zr": {"coordination": 6.6, "bond_A": 2.142, "bader_charge_e": 2.69}, "Sc": {"coordination": 6.5, "bond_A": 2.143, "bader_charge_e": 2.13}, "O": {"coordination": 3.4, "bond_A": 2.135, "bader_charge_e": -1.34}}, "mean_anion_shifts_from_fluorite_A": {"tetragonal_along_a": 0.345, "polar_along_c": 0.262, "antipolar_along_c": 0.253}}, "gap_eV": {"r²SCAN+rVV10": 3.96, "HSE06": 5.07}}, "uniform_reversal": {"by the tetragonal structure": {"motion": "The threefold oxygens go back through their fluorite sites, and the same layers end polar.", "barrier_meV_per_formula_unit": {"r²SCAN+rVV10": 38.6, "r²SCAN": 36.4, "PBEsol": 37.9}, "polarisation_uC_per_cm2": {"r²SCAN+rVV10": 46.8, "r²SCAN": 44.7, "PBEsol": 48.0, "LDA": 49.5}, "steepest_slope_as_a_field_there_and_back_MV_per_cm": {"r²SCAN+rVV10": [7.4, 5.1], "r²SCAN": [6.8, 3.9], "PBEsol": [7.2, 5.1], "LDA": [10.1, 8.3]}, "reversed_state's_energy_meV_per_formula_unit": {"r²SCAN+rVV10": 31.8, "r²SCAN": 30.3, "PBEsol": 29.7, "LDA": 32.6}, "r²SCAN+rVV10": {"tetragonal_minimum": "yes", "anions'_mean_travel_against_the_cations_A": 0.507, "effective_charge_of_an_anion_over_that_travel_e": -1.98, "images": {"charge_switched_uC_per_cm2": [0.0, 6.0, 12.3, 18.4, 23.6, 34.4, 44.9, 56.1, 65.3, 73.0, 78.4, 87.1, 93.6], "energy_meV_per_formula_unit": [0.0, 3.9, 12.8, 19.9, 21.9, 14.2, 6.8, 15.2, 29.3, 37.3, 38.8, 34.6, 31.8], "largest_force_left_eV_per_A": 0.06}}, "top": {"r²SCAN+rVV10": {"a_b_c_A": [5.248, 5.079, 5.09], "volume_per_cation_site_A3": 33.91, "by_element": {"Ga": {"coordination": 4.3, "bond_A": 1.94, "bader_charge_e": 2.0}, "Zr": {"coordination": 6.3, "bond_A": 2.133, "bader_charge_e": 2.69}, "Sc": {"coordination": 6.1, "bond_A": 2.134, "bader_charge_e": 2.13}, "O": {"coordination": 3.2, "bond_A": 2.128, "bader_charge_e": -1.35}}, "mean_anion_shifts_from_fluorite_A": {"tetragonal_along_a": 0.32, "polar_along_c": -0.158, "antipolar_along_c": -0.14}}, "gap_eV": {"r²SCAN+rVV10": 4.01, "HSE06": 5.12}}}, "with the layers changing roles": {"motion": "The spacer layers turn polar as the polar ones turn into spacers. Halfway is the Pbcn structure, or the tetragonal one where the antipolar shift vanishes.", "barrier_meV_per_formula_unit": {"r²SCAN+rVV10": 36.0, "r²SCAN": 34.5, "PBEsol": 36.3, "HSE06": 34.0}, "polarisation_uC_per_cm2": {"r²SCAN+rVV10": 47.5, "r²SCAN": 45.5, "PBEsol": 48.4, "LDA": 50.1}, "steepest_slope_as_a_field_there_and_back_MV_per_cm": {"r²SCAN+rVV10": [6.8, 5.5], "r²SCAN": [6.8, 5.0], "PBEsol": [6.9, 5.6], "LDA": [9.1, 6.4]}, "reversed_state's_energy_meV_per_formula_unit": {"r²SCAN+rVV10": 20.1, "r²SCAN": 19.4, "PBEsol": 20.1, "LDA": 22.5}, "antipolar_shift_near_halfway_A": {"r²SCAN+rVV10": 0.01, "r²SCAN": 0.01, "PBEsol": 0.01, "LDA": 0.01}, "r²SCAN+rVV10": {"anions'_mean_travel_against_the_cations_A": 0.517, "effective_charge_of_an_anion_over_that_travel_e": -1.97, "images": {"charge_switched_uC_per_cm2": [0.0, 5.6, 11.0, 16.4, 22.0, 28.2, 35.5, 45.8, 56.2, 64.5, 74.7, 79.3, 84.2, 89.6, 95.0], "energy_meV_per_formula_unit": [0.0, 3.2, 10.1, 17.5, 22.1, 22.0, 17.0, 12.2, 19.2, 29.4, 36.1, 34.3, 29.4, 23.3, 20.1], "largest_force_left_eV_per_A": 0.07}}, "top": {"r²SCAN+rVV10": {"a_b_c_A": [5.246, 5.08, 5.087], "volume_per_cation_site_A3": 33.89, "by_element": {"Ga": {"coordination": 4.1, "bond_A": 1.915, "bader_charge_e": 1.98}, "Zr": {"coordination": 6.3, "bond_A": 2.134, "bader_charge_e": 2.69}, "Sc": {"coordination": 6.4, "bond_A": 2.137, "bader_charge_e": 2.14}, "O": {"coordination": 3.2, "bond_A": 2.127, "bader_charge_e": -1.35}}, "mean_anion_shifts_from_fluorite_A": {"tetragonal_along_a": 0.313, "polar_along_c": -0.137, "antipolar_along_c": 0.127}}, "gap_eV": {"r²SCAN+rVV10": 4.1, "HSE06": 5.2}}}, "across the cation planes": {"motion": "The threefold oxygens go on through a plane of cations, by the Pbcm structure. That moves charge the opposite way to the other two routes.", "barrier_meV_per_formula_unit": {"r²SCAN+rVV10": 119.6, "r²SCAN": 131.8, "PBEsol": 122.9, "LDA": 119.4, "HSE06": 151.1}, "polarisation_uC_per_cm2": {"r²SCAN+rVV10": 68.0, "r²SCAN": 69.3, "PBEsol": 67.5, "LDA": 67.9}, "steepest_slope_as_a_field_there_and_back_MV_per_cm": {"r²SCAN+rVV10": [13.3, 13.1], "r²SCAN": [13.9, 13.7], "PBEsol": [13.8, 13.7], "LDA": [14.6, 14.6]}, "reversed_state's_energy_meV_per_formula_unit": {"r²SCAN+rVV10": 2.3, "r²SCAN": 2.4, "PBEsol": 2.2, "LDA": 2.3}, "r²SCAN+rVV10": {"anions'_mean_travel_against_the_cations_A": 0.725, "effective_charge_of_an_anion_over_that_travel_e": -2.01, "images": {"charge_switched_uC_per_cm2": [0.0, 7.9, 18.4, 32.0, 48.9, 67.9, 86.6, 103.1, 116.7, 127.7, 136.0], "energy_meV_per_formula_unit": [0.0, 7.6, 33.6, 70.3, 104.5, 119.5, 105.7, 73.9, 11.0, 2.3], "largest_force_left_eV_per_A": 0.04}}, "top": {"r²SCAN+rVV10": {"a_b_c_A": [5.28, 4.989, 5.006], "volume_per_cation_site_A3": 32.97, "by_element": {"Ga": {"coordination": 4.8, "bond_A": 1.939, "bader_charge_e": 1.97}, "Zr": {"coordination": 6.2, "bond_A": 2.129, "bader_charge_e": 2.67}, "Sc": {"coordination": 5.8, "bond_A": 2.122, "bader_charge_e": 2.12}, "O": {"coordination": 3.1, "bond_A": 2.109, "bader_charge_e": -1.34}}, "mean_anion_shifts_from_fluorite_A": {"tetragonal_along_a": 0.369, "polar_along_c": 0.615, "antipolar_along_c": 0.615}}, "gap_eV": {"r²SCAN+rVV10": 3.85, "HSE06": 4.96}}}}, "easiest_uniform_route": {"r²SCAN+rVV10": "with the layers changing roles", "r²SCAN": "with the layers changing roles or by the tetragonal structure (within 2 meV)", "PBEsol": "with the layers changing roles or by the tetragonal structure (within 2 meV)", "HSE06": "with the layers changing roles or by the tetragonal structure (within 2 meV)"}, "lowest_free_path_found": {"search": "PET-MAD relaxed 14 paths, towards 3 reversed states. The one that was kept, by its r²SCAN+rVV10 top, began as the route with the layers changing roles, taken as a moving front. It has 2 high summits in PET-MAD, of which r²SCAN+rVV10 refined 1.", "barrier_meV_per_formula_unit": {"r²SCAN+rVV10": 29.9, "r²SCAN": 28.6, "PBEsol": 29.9, "LDA": 29.8, "HSE06": 27.9}, "r²SCAN+rVV10": {"barrier_eV_per_cell": 0.96, "barrier_over_the_lowest_uniform_one": 0.83, "rows_of_oxygen_at_the_top": {"under a fifth of the way": 0, "on their way": 7, "over four fifths of the way": 9}}, "top": {"r²SCAN+rVV10": {"a_b_c_A": [5.243, 5.076, 5.09], "volume_per_cation_site_A3": 33.87, "by_element": {"Ga": {"coordination": 4.0, "bond_A": 1.899, "bader_charge_e": 1.98}, "Zr": {"coordination": 6.4, "bond_A": 2.137, "bader_charge_e": 2.69}, "Sc": {"coordination": 6.3, "bond_A": 2.131, "bader_charge_e": 2.13}, "O": {"coordination": 3.2, "bond_A": 2.129, "bader_charge_e": -1.35}}, "mean_anion_shifts_from_fluorite_A": {"tetragonal_along_a": 0.318, "polar_along_c": -0.155, "antipolar_along_c": 0.149}}, "gap_eV": {"r²SCAN+rVV10": 4.13, "HSE06": 5.24}}}, "changes": {"from": "ZrO2, stress-free", "the barrier to uniform reversal by the tetragonal structure, in meV per formula unit": {"r²SCAN+rVV10": -3.6, "r²SCAN": -4.4, "PBEsol": -3.6, "LDA": -0.5, "HSE06": -5.2, "methods_agree_on_the_sign": "too close to tell"}, "the barrier to uniform reversal with the layers changing roles, in meV per formula unit": "Not compared, as the two cases' bands pass by different structures halfway.", "the barrier to uniform reversal across the cation planes, in meV per formula unit": {"r²SCAN+rVV10": -9.5, "r²SCAN": -10.6, "PBEsol": -11.9, "LDA": -11.3, "HSE06": -12.7, "methods_agree_on_the_sign": "yes"}, "the barrier on the lowest free path found, in meV per formula unit": {"r²SCAN+rVV10": -12.3, "r²SCAN": -12.2, "PBEsol": -11.7, "LDA": -8.5, "HSE06": -13.0, "methods_agree_on_the_sign": "yes", "note": "The two paths lead to different reversed states, by different routes, which the methods can rank differently. The two paths differ in kind, as only one has its rows in step at its top."}, "the polarisation that reverses by the tetragonal structure, in μC/cm²": {"r²SCAN+rVV10": -6.9, "r²SCAN": -7.0, "PBEsol": -6.5, "LDA": -6.9, "methods_agree_on_the_sign": "yes"}, "the polarisation that reverses across the cation planes, in μC/cm²": {"r²SCAN+rVV10": 1.5, "r²SCAN": 1.5, "PBEsol": 1.3, "LDA": 1.8, "methods_agree_on_the_sign": "yes"}}, "r²SCAN+rVV10_structure_at_the_top_with_the_layers_changing_roles": {"cell_A": [[10.491, 0.0, 0.0], [0.0, 10.161, 0.0], [0.0, 0.0, 10.174]], "fractional_positions": {"Ga": "0.0021 0.0024 0.0171", "Zr": "0.0077 0.9916 0.5308; 0.9979 0.2448 0.2675; 0.9911 0.2493 0.7801; 0.0100 0.4996 0.0259; 0.0096 0.4910 0.5218; 0.9959 0.7543 0.2673; 0.9776 0.7515 0.7713; 0.2396 0.0045 0.2735; 0.2577 0.0188 0.7560; 0.2598 0.2667 0.0356; 0.2601 0.2628 0.5239; 0.2424 0.4988 0.7748; 0.2609 0.7492 0.0334; 0.2614 0.7475 0.5187; 0.5043 0.9950 0.0306; 0.5096 0.9927 0.5277; 0.4926 0.2554 0.2800; 0.4898 0.2590 0.7833; 0.5117 0.4949 0.0318; 0.5111 0.4970 0.5263; 0.4916 0.7532 0.2795; 0.4851 0.7566 0.7804; 0.7442 0.9945 0.2762; 0.7381 0.9951 0.7782; 0.7591 0.2496 0.0291; 0.7597 0.2516 0.5262; 0.7479 0.4925 0.2767; 0.7394 0.4921 0.7772; 0.7561 0.7544 0.0301; 0.7578 0.7493 0.5213", "Sc": "0.2342 0.4972 0.2793", "O": "0.1622 0.1324 0.1408; 0.0783 0.0966 0.3720; 0.1621 0.1120 0.6128; 0.0857 0.0856 0.8718; 0.1060 0.3759 0.1502; 0.1422 0.3597 0.4004; 0.1056 0.3646 0.6534; 0.1431 0.3713 0.9009; 0.1591 0.6198 0.1342; 0.0847 0.6084 0.3763; 0.1665 0.6053 0.6210; 0.0899 0.6321 0.8832; 0.1013 0.8754 0.1111; 0.1478 0.8600 0.3906; 0.1084 0.8709 0.6721; 0.4133 0.1438 0.1262; 0.3353 0.1394 0.3796; 0.4072 0.1300 0.6395; 0.3287 0.1585 0.8760; 0.3611 0.3924 0.1535; 0.3978 0.3784 0.4061; 0.3569 0.3833 0.6531; 0.3940 0.3947 0.9004; 0.4158 0.6497 0.1182; 0.3423 0.6363 0.3768; 0.4168 0.6388 0.6291; 0.3300 0.6496 0.8727; 0.3532 0.8867 0.1512; 0.3970 0.8829 0.3987; 0.3565 0.8806 0.6438; 0.3741 0.8934 0.8977; 0.6631 0.1037 0.1249; 0.5844 0.1087 0.3781; 0.6647 0.1044 0.6251; 0.5776 0.1038 0.8751; 0.6095 0.3611 0.1512; 0.6472 0.3660 0.4004; 0.6043 0.3615 0.6500; 0.6425 0.3621 0.9020; 0.6650 0.6042 0.1251; 0.5911 0.6095 0.3763; 0.6700 0.6009 0.6212; 0.5798 0.6048 0.8711; 0.6021 0.8630 0.1486; 0.6455 0.8658 0.3995; 0.6039 0.8606 0.6499; 0.6378 0.8634 0.9006; 0.9146 0.1271 0.1182; 0.8352 0.1402 0.3740; 0.9155 0.1365 0.6275; 0.8283 0.1475 0.8688; 0.8587 0.3748 0.1501; 0.8965 0.3795 0.3976; 0.8558 0.3787 0.6515; 0.8958 0.3860 0.8999; 0.9100 0.6339 0.1268; 0.8398 0.6394 0.3733; 0.9144 0.6371 0.6243; 0.8305 0.6422 0.8745; 0.8487 0.8696 0.1601; 0.8991 0.8796 0.4014; 0.8519 0.8802 0.6494; 0.8986 0.8886 0.9057"}}, "run_times": ["tighter r²SCAN+rVV10 relaxations of the phases in our DFT code, 12 runs (95 atoms): 61 to 158 s each on 8 vCPUs (AMD EPYC, Intel Xeon).", "one route's r²SCAN+rVV10 relaxations and elastic bands in our DFT code, with starts and steps from PET-MAD, 3 runs (95 atoms): 684 to 3,327 s each on 8 vCPUs (Intel Xeon).", "a search for paths with PET-MAD, and its r²SCAN+rVV10 saddles in our DFT code, 2 runs (95 atoms): 1,305 to 1,831 s each on 16 vCPUs (Intel Xeon).", "r²SCAN+rVV10 single points in our DFT code, with a search for lower electronic states and Bader charges (95 atoms): 1,425 s on 8 vCPUs (Intel Xeon).", "the phases, bands and saddle relaxed again in r²SCAN, in our DFT code, with steps from PET-MAD (95 atoms): 3,563 s on 8 vCPUs (Intel Xeon).", "tighter r²SCAN relaxations of the phases in our DFT code (95 atoms): 228 s on 8 vCPUs (Intel Xeon).", "r²SCAN single points in our DFT code, with a search for lower electronic states (95 atoms): 594 s on 8 vCPUs (Intel Xeon).", "the phases, bands and saddle relaxed again in PBEsol, in our DFT code, with steps from PET-MAD (95 atoms): 1,034 s on 8 vCPUs (Intel Xeon).", "tighter PBEsol relaxations of the phases in our DFT code (95 atoms): 145 s on 8 vCPUs (Intel Xeon).", "PBEsol single points in our DFT code, with a search for lower electronic states (95 atoms): 312 s on 8 vCPUs (Intel Xeon).", "the phases, bands and saddle relaxed again in LDA, in our DFT code, with steps from PET-MAD (95 atoms): 2,064 s on 8 vCPUs (Intel Xeon).", "tighter LDA relaxations of the phases in our DFT code (95 atoms): 242 s on 8 vCPUs (Intel Xeon).", "LDA single points in our DFT code, with a search for lower electronic states (95 atoms): 183 s on 8 vCPUs (Intel Xeon).", "HSE06 single points in our DFT code, with a search for lower electronic states (95 atoms): 2,268 s on 16 vCPUs (AMD EPYC).", "r²SCAN+rVV10 single points in our DFT code, with a search for lower electronic states and Berry phases (95 atoms): 1,898 s on 8 vCPUs (Intel Xeon).", "r²SCAN single points in our DFT code, with a search for lower electronic states and Berry phases (95 atoms): 1,478 s on 8 vCPUs (Intel Xeon).", "PBEsol single points in our DFT code, with a search for lower electronic states and Berry phases (95 atoms): 849 s on 8 vCPUs (Intel Xeon).", "LDA single points in our DFT code, with a search for lower electronic states and Berry phases (95 atoms): 1,070 s on 8 vCPUs (Intel Xeon).", "r²SCAN+rVV10 single points in our DFT code, with a search for lower electronic states, 2 runs (95 atoms): 180 to 430 s each on 8 vCPUs (Intel Xeon)."]}